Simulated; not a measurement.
{"formula": "K3CeNp2S6", "space_group": "C2/m", "property": "orbital make-up of the electronic states", "method": {"name": "r²SCAN+rVV10, with Löwdin's projections of the states", "program": "our DFT code", "known_error": "In our tests on 61 crystals, our DFT code and VASP agreed within 0.05 eV on a centre and 1 point on a share nine times in ten, but another choice of orbitals often changes a share by 10 to 60% of itself, and typically moves a centre by 0.1 eV, or by 0.3 for an early metal's d and 0.7 for a metal's p."}, "notes": ["Our DFT code projects the states on free atoms' orbitals, made orthogonal by Löwdin's method, and our own script averages over energy, so counts and shares are approximate.", "A shell's centre is the mean energy of the middle 80% of its filled states, over all its element's atoms, and its marks are the means around their 10% and 90% points. Its count includes its share of the bonds, so a formally empty shell has one too.", "Energies are from the valence-band top, and states are counted down to −12 eV, or −17 for K 3p, Ce 5d, Np 6d and S 3p. A shell may have gaps between its marks, so its centre is a mean and needn't be a level. Weight in a distant band can pull a mark far out, and the centre too.", "In reality the 5f states of Np are much changed by spin–orbit coupling and by correlation, which are left out, so their figures are only a rough guide.", "The shares of the highest filled and the lowest empty state are means over any states that are degenerate with them. Those within 0.3 eV can differ, since a flatter band nearby can outweigh that state.", "The rest of the states lies in shells that aren't named, such as most elements' outer s, or in no orbital, as between the atoms. Most metals' empty p shells aren't projected on, so their neighbours' counts and shares take in part of that weight.", "The d shells of Ce and Np are wide enough to take in part of the neighbours' states, so their weight in the filled states can be too high.", "These states are calculated without spin–orbit coupling, which would split Ce 4f.", "The remaining notes are on the crystal's structure and ground state.", "r²SCAN leaves the 4f electron of trivalent Ce at the Fermi level, which can make an insulator a metal. A partly filled 4f shell has several states in r²SCAN, and a calculation can end in one that is up to 0.1 eV per atom above the lowest.", "A partly filled 5f shell has several states in r²SCAN, and a calculation can end in one that is up to 0.1 eV per atom above the lowest, with another gap and another ranking of the magnetic orders.", "The ground state's moments on neptunium are the spins alone, without the orbital moments that spin–orbit coupling brings. The real moments on neptunium, and their order, may be quite different, or they may vanish.", "r²SCAN puts the filled 5f levels of neptunium too high and the empty ones too low, so the real gap may be much wider than r²SCAN's.", "r²SCAN+rVV10 can choose the wrong magnetic order, or give one to a crystal that really has none."], "caution": "The crystal's structure or ground state is in some doubt; see the notes after the results.", "values": {"filled_shells": {"K 3p": {"electrons_per_atom": 6.0, "centre_eV": -14.64, "lower_mark_eV": -14.8, "upper_mark_eV": -14.4}, "Ce 5d": {"electrons_per_atom": 1.7, "centre_eV": null, "lower_mark_eV": null, "upper_mark_eV": -2.4}, "Ce 4f": {"electrons_per_atom": 1.2, "centre_eV": -0.25, "lower_mark_eV": -2.6, "upper_mark_eV": 0.0}, "Np 6d": {"electrons_per_atom": 1.9, "centre_eV": null, "lower_mark_eV": null, "upper_mark_eV": -2.9}, "Np 5f": {"electrons_per_atom": 4.2, "centre_eV": -0.87, "lower_mark_eV": -2.4, "upper_mark_eV": -0.4}, "S 3p": {"electrons_per_atom": 4.8, "centre_eV": -3.32, "lower_mark_eV": -4.3, "upper_mark_eV": -2.6}}, "shares_within_0.3_eV_of_the_valence_band_top_percent": {"Ce 4f": 94, "Np 5f": 4, "S 3p": 1, "Np 6d": 1, "the rest": 1}, "shares_within_0.3_eV_of_the_conduction_band_bottom_percent": {"Np 6d": 42, "Ce 5d": 20, "Ce 4f": 12, "S 3p": 8, "Np 5f": 4, "the rest": 14}, "shares_of_the_highest_filled_state_percent": {"Ce 4f": 99, "Np 5f": 1}, "shares_of_the_lowest_empty_state_percent": {"Np 6d": 49, "Ce 5d": 26, "S 3p": 9, "the rest": 17}, "other_spins_edge_below_the_valence_band_top_eV": 2.32, "other_spins_edge_above_the_conduction_band_bottom_eV": 0.41, "top_and_bottom_have_opposite_spins": false}, "structure": {"cell": {"a": 7.228, "b": 12.524, "c": 7.636, "beta": 108.4}, "sites": [["K", "2a", 0, 0, 0], ["K", "4g", 0, 0.3343, 0], ["Ce", "2d", 0, 0.5, 0.5], ["Np", "4h", 0, 0.1669, 0.5], ["S", "4i", 0.2324, 0, 0.708], ["S", "8j", 0.2379, 0.3315, 0.7084]], "relaxed_in": "r²SCAN+rVV10", "starting_structure": "a calculated one from the Alexandria database"}, "ground_state": {"method": "r²SCAN+rVV10", "program": "our DFT code", "energy_above_hull_meV_per_atom": 0, "magnetic_order": "ferromagnetic", "kind_of_order_is_decided_in_this_method": false}, "notes_on_the_results": {"notes": ["Part of Ce 5d lies far down, among the s bands, which pull its lower mark down to −12.6 eV, and can pull its centre too, which comes out at −4.52 eV, so neither is given as a value.", "Part of Np 6d lies far down, among the s bands, which pull its lower mark down to −13.0 eV, and can pull its centre too, which comes out at −4.95 eV, so neither is given as a value.", "The highest energy at which K 3p holds most of the states is −14.50 eV, and the next band begins 0.90 eV above that.", "The remaining notes are on the crystal's structure and ground state.", "The magnetic order is undecided, since an order that lay near or below parallel spins in rougher runs has no final run on this structure."]}, "run_times": {"this_property": ["Our DFT code, r²SCAN+rVV10 single point with density of states, with its SCF unconverged, 2 runs (24 atoms, 280-point k-mesh for the density of states, spin-polarised): 8.6 min (60 k-points) and 14 min (120 k-points) on 16 vCPUs (Intel Xeon).", "Our DFT code, r²SCAN+rVV10 single point with density of states, 2 runs (24 atoms, 280-point k-mesh for the density of states, spin-polarised): 21 min (60 k-points) and 47 min (120 k-points) on 32 vCPUs (Intel Xeon).", "Together these used 42 vCPU-hours."]}}